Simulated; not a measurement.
{"formula": "Sr2MnNi3Ge4", "space_group": "P-4m2", "property": "magnetic moments under pressure", "method": {"name": "r²SCAN, from cells of slightly less and more volume with the shape and atoms relaxed, at 0 K", "program": "dft", "known_error": "In our tests of r²SCAN on three strongly magnetic metals, the net moment's fall with pressure was within 12% of the measured one in two of them, but three times too small in YFe₂, and in 29 crystals whose d ln m/d ln V was 1 or more, another meta-GGA found no magnetic order in half, and typically differed by a factor of two in the rest."}, "notes": ["The remaining notes are on the crystal's structure and ground state.", "r²SCAN can give a metal moments that are too large, or that the real one lacks, and can choose the wrong order."], "structure": {"cell": {"a": 4.207, "c": 10.112}, "sites": [["Sr", "2g", 0, 0.5, 0.2549], ["Mn", "1a", 0, 0, 0], ["Ni", "1b", 0.5, 0.5, 0], ["Ni", "2g", 0, 0.5, 0.617], ["Ge", "1c", 0.5, 0.5, 0.5], ["Ge", "1d", 0, 0, 0.5], ["Ge", "2g", 0, 0.5, 0.8671]], "relaxed_in": "r²SCAN", "starting_structure": "a calculated one from the Alexandria database"}, "values": {"log_moment_slope_with_log_volume": 0.55, "hydrostatic_bulk_modulus_GPa": 85.7}, "ground_state": {"method": "r²SCAN", "program": "dft", "energy_above_hull_meV_per_atom": 59, "magnetic_order": "ferromagnetic"}, "notes_on_the_results": {"notes": ["With 2% less and more volume (steps of 0.02 in ln V), and the shape and atoms relaxed, in the same magnetic order, the pressure changes by +1.80 and −1.63 GPa, which is a bulk modulus of 85.7 GPa. Each 1% of volume changes a by 0.34% and c by 0.33%.", "The integral of the spin density's size, which is 0.47 μB per atom, changes by −1.13% when squeezed and by +1.07% when stretched, so d ln m/d ln V is 0.55. The net moment changes by −0.026 and +0.024 μB per formula unit."]}, "run_times": {"this_property": ["r²SCAN relaxation in a fixed cell, 7 runs (10 atoms, 486 k-points, spin-polarised): from 24 s (2 steps) to 45 s (4 steps) on 16 vCPUs (AMD EPYC), summing to 3.5 min."]}}